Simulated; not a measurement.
{"formula": "Ge(NH2)2F2", "space_group": "C2/m", "property": "relaxed structure and formation energy", "method": {"name": "r²SCAN+rVV10", "program": "dft", "known_error": "On molecular and organic crystals with hydrogen in our tests, none with a Hubbard U, it put 14 formation energies 0.1 eV per atom below their measured enthalpies, and made volumes 5% too small, on average. Its competing phases and elements may have used any of our builds. Put on one zero, their energies agreed within 0.13 meV per atom in nine of ten, but about one magnetic run in fifty ended in another state."}, "notes": ["A learned potential took the relaxation's first steps, and DFT finished it. No distortion of lower symmetry was looked for, except any that an order of spins or orbitals brings, so the crystal may be unstable against one.", "The hull is built from a list of measured and predicted phases of these elements, in the same method. Most of those were relaxed by a learned potential and then loosely by DFT, which in a few left the potential's cell as it was.", "The formation energy leaves out zero-point energy, which matters with so much hydrogen, and in our tests those of compounds rich in N–H bonds lay 0.06 to 0.19 eV per atom below their measured enthalpies.", "A label such as H1 counts that element's sites, in the structure's order.", "Our list of phases has no other structure of this formula, so none was compared.", "The gap in r²SCAN+rVV10 is typically 20 to 30% too narrow, by our tests."], "structure": {"cell": {"a": 10.311, "b": 2.967, "c": 4.879, "beta": 105.76}, "sites": [["Ge", "2a", 0, 0, 0], ["N", "4i", 0.3957, 0, 0.7788], ["H", "4i", 0.2979, 0, 0.7885], ["H", "4i", 0.3963, 0, 0.5702], ["F", "4i", 0.1136, 0, 0.7675]], "relaxed_in": "r²SCAN+rVV10", "before_relaxation": {"source": "a calculated one, made by putting other elements into a structure from the Materials Project or the Crystallography Open Database and relaxing it with the learned potential PET-OMat", "space_group": "C2/m", "cell": {"a": 10.373, "b": 3.015, "c": 5.053, "beta": 103.57}, "sites": [["Ge", "2a", 0, 0, 0], ["N", "4i", 0.3972, 0, 0.7909], ["H", "4i", 0.2991, 0, 0.8019], ["H", "4i", 0.4004, 0, 0.5895], ["F", "4i", 0.1147, 0, 0.7633]]}}, "values": {"formation_energy_eV_per_atom": -1.122, "energy_above_hull_meV_per_atom": 0, "cohesive_energy_eV_per_atom": 3.87, "band_gap_eV": 4.69, "gap_is_direct": false, "least_direct_gap_eV": 4.73, "density_g_per_cm3": 3.3, "volume_Å3_per_atom": 7.98, "magnetic_order": "none", "dimensions_of_bonding": 1, "is_polar": false, "nearest_neighbours_Å": {"N–H": 1.02, "Ge–F": 1.84}, "neighbours": {"Ge": "2 F at 1.84 Å and 4 N at 1.97 Å [GeF₂N₄ octahedron, angles 82 to 98°]", "N": "2 H at 1.02 Å (109° apart) and 2 Ge at 1.97 Å (Ge–N–Ge 98°)", "H1": "1 N at 1.02 Å, facing 1 F at 1.88 Å (N–H···F 174°)", "H2": "1 N at 1.02 Å, facing 2 F at 2.20 Å (N–H···F 137°)", "F": "1 Ge at 1.84 Å"}, "shortest_distances_of_other_pairs_Å": {"Ge–Ge": 2.97}, "lowest_mixture_of_other_formulas": [{"formula": "Ge(NH3)2F4", "space_group": "P2_1/c", "share_of_atoms": 0.578, "formation_energy_eV_per_atom": -1.407, "structure_is_by_analogy": true}, {"formula": "NH4F", "space_group": "P-43m", "share_of_atoms": 0.267, "formation_energy_eV_per_atom": -0.962, "structure_is_from": "our own calculations"}, {"formula": "Ge3N4", "space_group": "P6_3/m", "share_of_atoms": 0.156, "formation_energy_eV_per_atom": -0.226, "structure_is_from": "the Materials Project"}], "energy_above_that_mixture_meV_per_atom": -17}, "notes_on_the_results": {"notes": ["Through its 4 N and 2 F, Ge shares edges with 2 Ge.", "The strongest bonds, judged by their lengths, form chains, and the shortest contact between those is H–F at 1.88 Å. Between atoms other than H it is N–F at 2.89 Å.", "The formation energy is relative to diamond Ge, N₂ molecules, H₂ molecules and F₂ molecules.", "The NH₄F in the mixture lies 11 meV per atom below a measured form, which is in space group P6_3mc (COD 2107259).", "No moments survive from a start with parallel spins.", "The band gap is indirect, from the zone-boundary point k = (1, 0, 0) to Γ. The least direct gap lies at Γ. Here k is in the reciprocal axes of the conventional cell."]}, "run_times": {"relaxation_and_ground_state": ["The learned potential PET-MAD, first guess at the structure, which DFT may not use (9 atoms): 11 s on 4 vCPUs (AMD EPYC).", "r²SCAN+rVV10 single point (9 atoms, 128 k-points, spin-polarised): 6 s on 4 vCPUs (Intel Xeon).", "r²SCAN+rVV10 relaxation (9 atoms, 128 k-points, 10 steps): 21 s on 4 vCPUs (Intel Xeon).", "r²SCAN+rVV10 relaxation (9 atoms, 540 k-points, 2 steps): 7 s on 16 vCPUs (Intel Xeon).", "r²SCAN+rVV10 single point with band energies (9 atoms, 135 k-points, bands at 241 k-points): 7 s on 16 vCPUs (Intel Xeon).", "r²SCAN+rVV10 single point with band energies (9 atoms, 135 k-points, bands at 10 k-points): 5 s on 4 vCPUs (Intel Xeon).", "Together these used 6.6 vCPU-minutes."]}}